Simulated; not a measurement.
{"conductor": "Mo (bcc)", "space_group": "Im-3m (229)", "shape": "a free-standing (110) film", "atoms_in_the_bare_cut's_repeat": "Mo6", "nominal_thickness_nm_at_r²SCAN's_lattice": 1.34, "series": ["The (110) films of Mo (bcc)"], "about": "The ballistic conductance counts the channels that are open along the current, with the atoms at rest. It's the most that this perfect periodic structure could pass, with ideal contacts, and isn't a resistivity: a real line conducts far less once it's longer than a mean free path, and roughness can scatter its surface's states most.", "method": "Plane-wave PAW DFT in VASP, in r²SCAN, PBEsol, RPBE and PBEsol+SOC, at 450 eV, with the datasets Mo_pv, about 15 Å of vacuum and no dipole correction. The structure is r²SCAN's, and in PBEsol and RPBE it's scaled evenly to that method's own bulk volume, without being relaxed again. PBEsol+SOC adds spin–orbit coupling to PBEsol's converged potential, without further self-consistency. The self-consistent run, which gives the work function, has a Gaussian smearing of 0.06 eV, and k-points that span 60 Å or more. In its fixed potential we took the bands and their slopes at 2482 k-points in r²SCAN, on a mesh that is 3 times as fine near the Fermi level. Our own script then continued each level linearly across its cell of that mesh, found the chemical potential at 300 K, and averaged the number of open channels over the electrons' energies. The bulk's values are calculated likewise, along the same direction. The nominal thickness is that of a layer that holds the conductor's atoms at the bulk's mean volume for an atom. The excess energy is at 0 K, over as much of the bulk crystal as its atoms make. 1 fΩ m² is 10⁻¹⁵ Ω m², and one quantum is 77.5 µS.", "structure_found_by": "It's a flat cut through the crystal. It keeps r²SCAN's bulk lattice along its plane, in the shortest repeat. PBEsol relaxed all its atoms, both as cut and from a shaken start with no symmetry. The shaken one ended no lower, to within 4 meV, so r²SCAN then relaxed the other. Longer repeats and other packings weren't searched, so it needn't be the lowest form, and a real film might reconstruct or break up. r²SCAN's relaxation has 0.1 eV of smearing, and k-points that span 40 Å or more. With those it also tried a start with parallel moments and one with mixed signs. No moment of 0.1 μB stayed that lowers the cell by 3 meV, so the final runs start with no spin.", "tests": "Our sums gave free electrons' exact conductance within 1% in one, two and three dimensions, but they can miscount at a node or a small gap, usually upwards, unless the mesh there is very fine. Several metals' bulk conductances are within about 1% of those that a second code, our DFT code, gave by another method, and CoSi's and CuAl2's within 3%. A finer mesh moved most tested bulks' by at most about 1%. In seven films, of Cu, Ru, Mo, NiAl, MoP, CoSi and NbAs, a cutoff of 600 eV, 5 Å more vacuum, denser k-points or a finer mesh for the bands moved r²SCAN's conductance by at most 1.1%, its excess energy by 0.4% and its work function by 0.03 eV (0.7%). ", "lab_check": "The conductance hasn't been checked against measurements. The work functions missed our check, on 24 clean faces of ten elements, in films of 1.5 nm or more, against Derry, Kern and Worth's recommended values (as arXiv:1902.07811 quotes them). On average r²SCAN's were 0.28 eV (5.9%) off, PBEsol's 0.20 eV (4.2%) and RPBE's 0.41 eV (8.7%), mostly too low, where our mark was 5%. Their changes between faces were 38 to 43% off, against a mark of 35%, though about 89% had the right sign.", "results": {"r²SCAN": {"ballistic_conductance_along": {"[1-1-1]": {"in_quanta_of_2e2_over_h_per_nm_of_width": 22.8, "per_area_of_the_cross_section_per_fOhm_m2": 1.32, "the_bulk's_per_fOhm_m2": 1.2, "over_the_bulk's": 1.1, "quanta_with_the_chemical_potential_shifted_by_eV": {"-0.2": 22.0, "-0.1": 22.1, "+0.1": 24.3, "+0.2": 26.0}, "conductivity_over_the_bulk's_if_all_states_had_one_lifetime": 0.931}, "[001]": {"in_quanta_of_2e2_over_h_per_nm_of_width": 23.5, "per_area_of_the_cross_section_per_fOhm_m2": 1.36, "the_bulk's_per_fOhm_m2": 1.23, "over_the_bulk's": 1.1, "quanta_with_the_chemical_potential_shifted_by_eV": {"-0.2": 23.0, "-0.1": 23.0, "+0.1": 24.6, "+0.2": 26.2}, "conductivity_over_the_bulk's_if_all_states_had_one_lifetime": 0.975}}, "density_of_states_at_the_chemical_potential_per_eV_and_atom_of_the_conductor": 0.689, "the_bulk's_density_of_states": 0.543, "work_function_eV": 4.58, "excess_energy_eV_per_atom": 0.444, "excess_energy_per_nominal_surface_J_m2": 3.03}, "PBEsol": {"lengths_scaled_by": 0.992, "ballistic_conductance_along": {"[1-1-1]": {"in_quanta_of_2e2_over_h_per_nm_of_width": 24.4, "per_area_of_the_cross_section_per_fOhm_m2": 1.42, "the_bulk's_per_fOhm_m2": 1.29, "over_the_bulk's": 1.1, "quanta_with_the_chemical_potential_shifted_by_eV": {"-0.2": 23.3, "-0.1": 23.8, "+0.1": 26.1, "+0.2": 27.8}, "conductivity_over_the_bulk's_if_all_states_had_one_lifetime": 0.91}, "[001]": {"in_quanta_of_2e2_over_h_per_nm_of_width": 24.7, "per_area_of_the_cross_section_per_fOhm_m2": 1.44, "the_bulk's_per_fOhm_m2": 1.31, "over_the_bulk's": 1.1, "quanta_with_the_chemical_potential_shifted_by_eV": {"-0.2": 24.1, "-0.1": 24.6, "+0.1": 26.0, "+0.2": 27.1}, "conductivity_over_the_bulk's_if_all_states_had_one_lifetime": 0.945}}, "density_of_states_at_the_chemical_potential_per_eV_and_atom_of_the_conductor": 0.776, "the_bulk's_density_of_states": 0.584, "work_function_eV": 4.67, "excess_energy_eV_per_atom": 0.453, "excess_energy_per_nominal_surface_J_m2": 3.14}, "RPBE": {"lengths_scaled_by": 1.0062, "ballistic_conductance_along": {"[1-1-1]": {"in_quanta_of_2e2_over_h_per_nm_of_width": 23.3, "per_area_of_the_cross_section_per_fOhm_m2": 1.34, "the_bulk's_per_fOhm_m2": 1.22, "over_the_bulk's": 1.1, "quanta_with_the_chemical_potential_shifted_by_eV": {"-0.2": 22.2, "-0.1": 22.6, "+0.1": 25.1, "+0.2": 26.9}, "conductivity_over_the_bulk's_if_all_states_had_one_lifetime": 0.912}, "[001]": {"in_quanta_of_2e2_over_h_per_nm_of_width": 23.7, "per_area_of_the_cross_section_per_fOhm_m2": 1.37, "the_bulk's_per_fOhm_m2": 1.25, "over_the_bulk's": 1.1, "quanta_with_the_chemical_potential_shifted_by_eV": {"-0.2": 23.1, "-0.1": 23.4, "+0.1": 25.1, "+0.2": 26.7}, "conductivity_over_the_bulk's_if_all_states_had_one_lifetime": 0.95}}, "density_of_states_at_the_chemical_potential_per_eV_and_atom_of_the_conductor": 0.786, "the_bulk's_density_of_states": 0.602, "work_function_eV": 4.4, "excess_energy_eV_per_atom": 0.392, "excess_energy_per_nominal_surface_J_m2": 2.65}, "PBEsol+SOC": {"lengths_scaled_by": 0.992, "ballistic_conductance_along": {"[1-1-1]": {"in_quanta_of_2e2_over_h_per_nm_of_width": 24.0, "per_area_of_the_cross_section_per_fOhm_m2": 1.4, "the_bulk's_per_fOhm_m2": 1.28, "over_the_bulk's": 1.09, "quanta_with_the_chemical_potential_shifted_by_eV": {"-0.2": 22.9, "-0.1": 23.5, "+0.1": 25.7, "+0.2": 27.3}, "conductivity_over_the_bulk's_if_all_states_had_one_lifetime": 0.899}, "[001]": {"in_quanta_of_2e2_over_h_per_nm_of_width": 24.0, "per_area_of_the_cross_section_per_fOhm_m2": 1.4, "the_bulk's_per_fOhm_m2": 1.3, "over_the_bulk's": 1.08, "quanta_with_the_chemical_potential_shifted_by_eV": {"-0.2": 23.3, "-0.1": 23.9, "+0.1": 25.3, "+0.2": 26.5}, "conductivity_over_the_bulk's_if_all_states_had_one_lifetime": 0.927}}, "density_of_states_at_the_chemical_potential_per_eV_and_atom_of_the_conductor": 0.772, "the_bulk's_density_of_states": 0.583}}, "agreement_on_the_conductance_per_area": {"[1-1-1]": {"range_across_methods_as_percent_of_their_mean": 7, "it_is": "above the bulk's in every method"}, "[001]": {"range_across_methods_as_percent_of_their_mean": 6, "it_is": "above the bulk's in every method"}}, "inside_the_film": {"about": "In r²SCAN. The shares of the conductance along [1-1-1] weigh each state by its projections on the atoms' spheres, which favour d orbitals.", "layers": 6, "spacings_of_the_top_layers_in_the_bulk_and_here_A": [[2.23, 2.123], [2.23, 2.245], [2.23, 2.238]], "percent_of_the_conductance_by_layer_from_the_top": [["Mo", 23.9], ["Mo", 12.4], ["Mo", 13.7], ["Mo", 13.7], ["Mo", 12.4], ["Mo", 23.9]]}, "structure_in_r²SCAN": {"repeat_A": [[2.7315, 0.0, 0.0], [-0.9105, 2.5753, 0.0]], "currents'_directions": {"[1-1-1]": [1.0, 0.0, 0.0], "[001]": [0.577, 0.816, 0.0]}, "atoms_A": [["Mo", 0.91, 1.288, 7.613], ["Mo", 0.0, 0.0, 9.736], ["Mo", 0.91, 1.288, 11.981], ["Mo", 0.0, 0.0, 14.219], ["Mo", 0.91, 1.288, 16.464], ["Mo", 0.0, 0.0, 18.587]]}, "run_times": ["r²SCAN relaxation of a bulk crystal, in VASP, 2 runs (1 atoms): 13 to 24 s each on 16 vCPUs (AMD EPYC).", "r²SCAN bands of a bulk crystal, in VASP (1 atoms): 185 s on 16 vCPUs (AMD EPYC).", "PBEsol relaxation of a bulk crystal, in VASP, 2 runs (1 atoms): 6 to 12 s each on 16 vCPUs (AMD EPYC).", "PBEsol bands of a bulk crystal, in VASP (1 atoms): 104 s on 16 vCPUs (AMD EPYC).", "RPBE relaxation of a bulk crystal, in VASP, 2 runs (1 atoms): 9 to 10 s each on 16 vCPUs (AMD EPYC).", "RPBE bands of a bulk crystal, in VASP (1 atoms): 79 s on 16 vCPUs (AMD EPYC).", "PBEsol bands with spin–orbit coupling of a bulk crystal, in VASP (1 atoms): 336 s on 16 vCPUs (AMD EPYC).", "PBEsol relaxation of a film, in VASP, 2 runs (6 atoms): 128 to 194 s each on 16 vCPUs (AMD EPYC, Intel Xeon).", "r²SCAN relaxation of a film, in VASP (6 atoms): 316 s on 16 vCPUs (AMD EPYC).", "r²SCAN single point of a film, in VASP, 2 runs (6 atoms): 453 to 1,076 s each on 16 vCPUs (AMD EPYC).", "r²SCAN bands of a film, in VASP (6 atoms): 4,698 s on 16 vCPUs (AMD EPYC).", "r²SCAN single point of a bulk crystal, in VASP (1 atoms): 61 s on 16 vCPUs (AMD EPYC).", "PBEsol bands of a film, in VASP (6 atoms): 2,334 s on 16 vCPUs (AMD EPYC).", "PBEsol single point of a bulk crystal, in VASP (1 atoms): 27 s on 16 vCPUs (AMD EPYC).", "RPBE bands of a film, in VASP (6 atoms): 1,882 s on 16 vCPUs (AMD EPYC).", "RPBE single point of a bulk crystal, in VASP (1 atoms): 32 s on 16 vCPUs (AMD EPYC).", "PBEsol bands with spin–orbit coupling of a film, in VASP (6 atoms): 8,728 s on 16 vCPUs (AMD EPYC)."]}